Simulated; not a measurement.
{"formula": "YF3", "space_group": "Pnma", "property": "relaxed structure and ground state", "method": {"name": "revPBE+D3", "program": "dft", "in_general": "The crystal is relaxed with density functional theory in a plane-wave PAW code, using revPBE+D3, with spin. That is revPBE, a GGA functional, with the D3(BJ) correction for dispersion forces. DFT starts from a learned potential's guess (PET-MAD or PET-OMat) where that lies near the starting structure, and from the starting structure too where the guess goes far. A few collinear magnetic orders are tried wherever a moment survives, and the relaxation keeps the starting symmetry unless such an order lowers it. All this is at 0 K, for perfectly ordered crystals, without zero-point energy, spin–orbit coupling or a Hubbard U."}, "structure": {"cell": {"a": 6.195, "b": 6.935, "c": 4.768}, "sites": [["Y", "4c", 0.1351, 0.25, 0.0392], ["F", "4c", 0.466, 0.25, 0.8722], ["F", "8d", 0.1621, 0.5639, 0.8501]], "relaxed_in": "revPBE+D3", "starting_structure": "a measured one from the Crystallography Open Database", "before_relaxation": {"space_group": "Pnma", "cell": {"a": 6.353, "b": 6.85, "c": 4.393}, "sites": [["Y", "4c", 0.134, 0.25, 0.059], ["F", "4c", 0.472, 0.25, 0.899], ["F", "8d", 0.165, 0.56, 0.863]]}}, "values": {"volume_Å3_per_atom": 12.8, "density_g_per_cm3": 4.73, "formation_energy_eV_per_atom": -4.074, "band_gap_eV": 7.76, "least_direct_gap_eV": 7.76, "magnetic_order": "none"}, "measured": ["Measured at an unlisted temperature: a = 6.353 Å, b = 6.850 Å and c = 4.393 Å (Zalkin and Templeton, Journal of the American Chemical Society 75, 2453, 1953; COD 4124705). The relaxed volume is 7.2% larger. In the measured cell, the relaxed fractional coordinates put every atom within 0.13 Å of its measured place."], "notes_on_the_results": {"notes": ["Relaxed YF₃: space group Pnma, 16 atoms in the primitive cell, 12.80 Å³ per atom, 4.73 g/cm³", "Neighbours: Y has 8 F at 2.20 to 2.36 Å [1 more F at 3.00 Å]. F1 has 2 Y at 2.20 and 2.22 Å (139° apart). F2 has 3 Y (1 at 2.31, 1 at 2.33 and 1 at 2.36 Å). The shortest Y–Y distance is 3.69 Å.", "Formation energy: −4.074 eV per atom, from hcp Y (space group P6_3/mmc) and F₂ molecules.", "Magnetism: no moments survive from a start with parallel spins.", "Band gap (revPBE+D3): 7.76 eV, direct, at the zone-boundary point k = (0, 0, 0.5). Here k is in the reciprocal axes of the conventional cell."]}, "run_times": {"this_calculation": ["revPBE+D3 single point, 2 runs (16 atoms): 14 s (48 k-points, spin-polarised) and 17 s (200 k-points) on 4 vCPUs (Intel Xeon).", "revPBE+D3 relaxation, 2 runs (16 atoms, 48 k-points): 9 s (2 steps) and 20 s (9 steps) on 4 vCPUs (Intel Xeon).", "revPBE+D3 single point with band energies, 3 runs (16 atoms, 48 k-points): from 8 s (bands at 7 k-points) to 15 s (bands at 79 k-points) on 4 vCPUs (Intel Xeon), summing to 36 s.", "s-dftd3, D3 dispersion energies at several volumes (16 atoms): 1 s on 4 vCPUs (AMD EPYC).", "Together these used 6.5 vCPU-minutes."]}}